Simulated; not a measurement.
{"fragment": "RuCp", "formula": "RuC5H5", "covered_by": "CN*, 4 in the cell, or 3.9 a nm²", "abbreviations": {"Cp": "cyclopentadienyl, C5H5"}, "face": "Ru(0001)", "about": "Part of a network of reactions for the thermal atomic layer deposition of Ru on itself. The slab was cut from the crystal at rev-vdW-DF2's lattice (a = 2.711, c = 4.276 Å), and is 6.4 Å thick, with its lowest 50% of atoms held. In rev-vdW-DF2's tests of this slab with Cl, CO and an adatom, a finer k-mesh than the energies' moved an energy of adsorption by up to 0.01 eV (0.5%), a wider cell (where the site was the same) by 0.01 eV (0.6%), and more held layers by 0.07 eV (3.3%), where the percentages are of those energies' mean size.", "method": "Plane-wave PAW DFT in our DFT code. rev-vdW-DF2 made the structures and vibrations, from starts that learned potentials proposed, and r²SCAN+rVV10, optB88-vdW and RPBE are single points on those structures. optB88-vdW is close kin to rev-vdW-DF2, so their agreement shows little. RPBE has no dispersion, so it binds large fragments too weakly, to the slab and to each other. A star marks what is adsorbed. Energies are electronic, with no zero-point energy unless they say so. PET-MAD ran with D3 dispersion. The slab is Ru64, with its lowest 32 atoms held, in a cell of 1.02 nm² by 25 Å, with a dipole correction. Its k-mesh is 2×2 shifted for structures and 3×3 shifted for energies, which are extrapolated from a Gaussian smearing of 0.2 eV. Each energy had a search for lower electronic states. rev-vdW-DF2's also tested for a magnet, and the other methods have spin only where it found one. In a bond or a structure the slab's atoms are marked (s) and the layer's (l), and z is from the slab's highest atom under the layer alone. Atoms count as bonded within 1.22 times the sum of their covalent radii plus 0.1 Å, and hollows of different stacking aren't told apart. Wavenumbers are with the slab held still, so by the reduced mass the stretch of a bond to one of its atoms is too low, by up to about half where that atom is much the lighter. The layer is held still too, so the stretch of a heavy atom's bond to one of its light atoms can be several times too low. The layer's copies are spectators, and whatever the equation names is added to them. Every structure has that same count, which stay whole on the slab but are arranged anew, and its energy is taken against the layer alone, as its own search arranged it, which needn't be the lowest way. What is added can squeeze the spectators into the rest of a small cell, which can cost more than on a wide face at this coverage. Only a metal atom that is added, bare or in a complex, may bond to spectators, and not if one of its ligands is their like. Any other bond to one counts as another species, and so as another step. Whether such a layer would form, or last at a process's temperature, isn't tested here.", "the_layer_alone_in_rev-vdW-DF2": {"copies_by_their_bonds": {"C to 3 Ru; N to 2 Ru": 4}}, "known_errors": ["Against 9 binding energies of H, O and small molecules on Ru, Rh and Ir, derived from measurements, the mean absolute error was 0.33 eV (29% of the mean size) in rev-vdW-DF2, 0.49 (43%) in r²SCAN+rVV10, 0.33 (29%) in optB88-vdW and 0.29 (25%) in RPBE. In rev-vdW-DF2, all of them were too strong. RPBE's error is mostly that of NH₃ and two alkanes, which it binds too weakly or not at all. In rev-vdW-DF2, 7 differences between them of over 0.2 eV (0.61 on average) were 25% off, and 100% had the right sign. So rev-vdW-DF2 missed our pass mark (0.2 eV and 25%, with differences under 50% off and 85% right in sign). Trends between faces are barely tested. No measured case had a halogen, a precursor or a large ligand, or was on Mo or a compound.", "In all 26 whole reactions that were checked against tabulated enthalpies (of metal halides, carbonyls and RuO₄), all four methods put the way from the gaseous precursor to the film too far uphill, by a mean 1.6 to 1.9 eV a molecule (47% to 57% of the mean size). Their spread doesn't show this error, and how it's shared among the steps is unknown.", "That check is of clean faces. Among spectators only two values were checked, water's binding among O on Ru and CO's barrier to burning among O on Rh (with 0.44 of a layer, against the measured 0.5), and the mean absolute error was 0.18 eV (20% of the mean size) in rev-vdW-DF2, 0.33 (37%) in r²SCAN+rVV10, 0.18 (21%) in optB88-vdW and 0.27 (30%) in RPBE. These are too few for a pass.", "A lower arrangement may exist. A fragment that is no step's reactant has seldom had such a start.", "Of 161 random states and tops on covered faces, a search twice as long from another seed found one lower by over 0.1 eV for 29 (18%), by 1.12 eV at most, and only a higher one for 25. It found one for 1 of the 2 that had none.", "In 14 random cases with no spin in the narrower cells, VASP's r²SCAN+rVV10 gave the saddles' heights over their two ends within 0.008 eV of this program's on average (1.0% of their mean size), and 0.04 eV at worst."], "search": "The learned potential PET-MAD relaxed 56 starts, and then 32 changes to the lowest. Another learned potential relaxed the lowest again. DFT relaxed 5 of the proposed structures.", "reaction": "Ru(solid) + 5 CH4(g) → Ru(Cp)* + 7.5 H2(g)", "its_energy_eV": {"covered": {"rev-vdW-DF2": 4.59, "r²SCAN+rVV10": 5.18, "optB88-vdW": 4.51, "RPBE": 5.95, "range": "1.44 eV, 28% of their mean size (0.67 eV without RPBE)", "signs": "agree"}, "clean": {"rev-vdW-DF2": 4.95, "r²SCAN+rVV10": 5.45, "optB88-vdW": 4.89, "RPBE": 6.16}}, "rise_from_the_clean_face_eV": {"rev-vdW-DF2": -0.36, "r²SCAN+rVV10": -0.27, "optB88-vdW": -0.38, "RPBE": -0.21, "range": "0.17 eV, 56% of their mean size (0.11 eV without RPBE)", "signs": "agree"}, "in_rev-vdW-DF2": {"bonded": "Ru to 3 Ru; Ru to a spectator's C", "bonded_on_the_clean_face": "Ru to 3 Ru", "bonds_to_the_slab_Å": {"Ru1–Ru(s)": [2.52, 2.66, 2.93]}, "own_bonds_Å": {"Ru1–C2": 2.23, "Ru1–C4": 2.2, "C2–C4": 1.44, "Ru1–C6": 2.2, "C4–C6": 1.43, "Ru1–C8": 2.21, "C6–C8": 1.43, "Ru1–C10": 2.25, "C2–C10": 1.43, "C8–C10": 1.43}, "bader_charge_e": 0.51, "bader_charges_e": {"Ru1": 0.49, "C2": -0.08, "C4": -0.09, "C6": -0.09, "C8": -0.09, "C10": -0.1}, "work_function_eV": {"the_layer_alone": 6.03, "with_it": 4.77}, "wavenumbers_cm-1": "36 64 84 111 162 198 355 366 372 564 568 806 809 811 828 842 895 904 989 992 1043 1046 1098 1244 1337 1341 1398 1402 3136 3140 3149 3151 3159", "to_the_nearest_spectators_Å": ["Ru1–C(l) 1.98", "H11–C(l) 2.66", "H3–C(l) 3.82"], "structure_Å": "Ru1 0.00 0.00 2.11; C2 -1.63 0.59 3.50; H3 -2.68 0.64 3.21; C4 -0.95 -0.55 4.02; H5 -1.38 -1.54 4.18; C6 0.42 -0.18 4.26; H7 1.21 -0.83 4.64; C8 0.57 1.19 3.88; H9 1.50 1.76 3.90; C10 -0.70 1.68 3.43; H11 -0.92 2.68 3.08; Ru(s) -1.84 -0.81 -0.01; Ru(s) 0.84 -0.82 -0.12; Ru(s) -0.48 1.50 -0.04; C(l) 0.56 -1.85 1.68; C(l) -2.95 3.24 1.47; C(l) -4.57 -2.18 1.44"}, "run_times": ["a search for a fragment's layers with the learned potential PET-MAD (92 atoms): 2,597 s on 16 vCPUs (AMD EPYC).", "anneals by molecular dynamics, and relaxations with a learned potential, and not DFT (72 atoms): 76 s on one shared H100.", "relaxations with a learned potential, and not DFT, 2 runs (72 to 83 atoms): 1 to 2 s each on one shared H100.", "rev-vdW-DF2 relaxation of a slab in our DFT code, 9 runs (72 to 83 atoms): 41 to 914 s each on 16 vCPUs (AMD EPYC, Intel Xeon).", "rev-vdW-DF2 single point on a slab in our DFT code, with a search for lower electronic states, 4 runs (72 to 83 atoms): 31 to 314 s each on 16 vCPUs (AMD EPYC, Intel Xeon).", "a search for a fragment's poses with the learned potential PET-MAD (75 atoms): 239 s on 16 vCPUs (AMD EPYC).", "a search for a fragment's poses among spectators with the learned potential PET-MAD (83 atoms): 373 s on 16 vCPUs (AMD EPYC).", "r²SCAN+rVV10 single point on a slab in our DFT code, with a search for lower electronic states, 2 runs (72 to 83 atoms): 218 to 513 s each on 16 vCPUs (AMD EPYC, Intel Xeon).", "optB88-vdW single point on a slab in our DFT code, with a search for lower electronic states, 2 runs (72 to 83 atoms): 96 to 176 s each on 16 vCPUs (AMD EPYC, Intel Xeon).", "RPBE single point on a slab in our DFT code, with a search for lower electronic states, 2 runs (72 to 83 atoms): 70 to 273 s each on 16 vCPUs (AMD EPYC, Intel Xeon).", "rev-vdW-DF2 force constants of an adsorbate by finite differences in our DFT code, 2 runs (83 atoms): 455 to 831 s each on 16 vCPUs (AMD EPYC, Intel Xeon)."]}